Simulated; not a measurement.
{"formula": "In5Se8", "space_group": "F-43m", "property": "orbital make-up of the electronic states", "method": {"name": "r²SCAN+rVV10, with Löwdin's projections of the states", "program": "our DFT code", "known_error": "In our tests on 61 crystals, our DFT code and VASP agreed within 0.05 eV on a centre and 1 point on a share nine times in ten, but another choice of orbitals often changes a share by 10 to 60% of itself, and typically moves a centre by 0.1 eV, or by 0.3 for an early metal's d and 0.7 for a metal's p."}, "notes": ["Our DFT code projects the states on free atoms' orbitals, made orthogonal by Löwdin's method, and our own script averages over energy, so counts and shares are approximate."], "caution": "The crystal's structure or ground state is in some doubt; see the notes after the results.", "values": {"filled_shells": null, "shares_at_the_fermi_level_percent": null}, "structure": {"cell": {"a": 11.156}, "sites": [["In", "4a", 0, 0, 0], ["In", "16e", 0.3845, 0.3845, 0.3845], ["Se", "16e", 0.1346, 0.1346, 0.1346], ["Se", "16e", 0.6261, 0.6261, 0.6261]], "relaxed_in": "r²SCAN+rVV10", "starting_structure": "a calculated one from the Alexandria database"}, "ground_state": {"method": "r²SCAN+rVV10", "program": "our DFT code", "energy_above_hull_meV_per_atom": 62, "magnetic_order": "ferromagnetic", "kind_of_order_is_decided_in_this_method": false}, "notes_on_the_results": {"notes": ["A run for this analysis departs from the ground state's: a moment differs by 0.26 μB. So one of the two isn't converged, or they are in different states. For that reason its figures, which follow, don't count as the crystal's values. Filled states per atom, of the shells that this analysis covers, with their centre, and in brackets their mean energies around the 10% and the 90% mark: In 5s, 1.0 electrons at −5.60 eV (−11.64 to −3.34); In 5p, 1.6 electrons at −5.21 eV (−12.65 to −1.25); Se 4p, 4.5 electrons at −1.92 eV (−4.85 to −0.26). Energies are from the Fermi level, and states are counted down to −17 eV. A shell may have gaps between its marks, and a little weight in a distant band can pull either one far out.", "A run for this analysis departs from the ground state's: a moment differs by 0.26 μB. So one of the two isn't converged, or they are in different states. For that reason its figures, which follow, don't count as the crystal's values. States at the Fermi level, per eV and per atom of each element: In 5s 0.003, In 5p 0.025 and Se 4p 1.248. So the states there are 1% In 5p, 96% Se 4p and 2% in other orbitals. All the states, of both spins, per eV and atom: 0.797 at the Fermi level. Below it they average 1.142 over 0.3 eV and 0.926 over 1.5 eV, and above it 0.265 and 0.058. Within 1.5 eV of the Fermi level, and averaged over about 0.1 eV, that density is highest (1.26) at −0.25 eV, and stays above half of that from −1.78 to +0.03 eV, which reaches beyond those 1.5 eV. Unaveraged, it is under 0.002, as in a gap or a very light band, from about +0.18 to +0.78 eV.", "The remaining notes are on the crystal's structure and ground state.", "The magnetic order is undecided, since no order with opposed spins was tried. DFT often gives a metal weak moments that the real one lacks, so this one's may not be real."]}, "run_times": {"this_property": ["Our DFT code, r²SCAN+rVV10 single point with density of states, 3 runs (13 atoms, 10×10×10 k-mesh for the density of states, spin-polarised): from 69 s (6×6×6 k-mesh) to 99 s (9×9×9 k-mesh) on 16 vCPUs (AMD EPYC), summing to 4.3 min."]}}